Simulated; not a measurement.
{"material": "Al2NiSc", "space_group": "Cmcm (63)", "method": "Plane-wave PAW DFT in our DFT code, on a perfect, fully ordered crystal, which may really be disordered, or stable only at another pressure or temperature. The main method, r²SCAN, relaxed it at 0 K within its space group, and searched its primitive cell for a lower electronic or magnetic state. Its Fermi surface is in r²SCAN, PBEsol, LAK (the meta-GGA of Lebeda, Aschebrock and Kümmel) and HSE06, all from that structure and any moments, with no further search. Spin–orbit coupling is left out unless it's named. The interpolated bands were cut into sheets at a row of energies, for a thermal mean at 295 K, and Chambers's formula was summed over the electrons' semiclassical orbits on them, without magnetic breakdown. Except in any section on phonons, the scattering isn't calculated. Every state is assumed to have either the same mean free path λ or the same relaxation time, whose size then cancels from the weak-field Hall coefficient.", "definitions": "The Hall tensor R is that of E = (R B) × J, and is negative for electrons. Its mean is a third of its trace. The Hall density is 1/|eR|, from that mean, and counts the carriers only for a single round pocket. ρλ is the resistivity times an equal path, and its mean is that of the mean conductivity. The Hall mobility is the size of the mean R over the mean resistivity, so in an anisotropic metal it mixes directions. It's left out where the anisotropy is extreme, or puts it above the mobility for every choice of axes. The ballistic conductance is per area of the named plane. x lies along a, y in the plane of a and b, and z at right angles to both.", "tests": "Our tests, as shares of a Hall tensor's largest component (or of 0.5e-10 m³/C, if that is more), for assumed scattering: in the main method, finer meshes and sheets moved about 4,000 metals' tensors at 0 K by a median 0.3%, about one in 100 by over 10%, and the worst by 56%. Our own sum over the triangles stands in for the orbits where the usual sheets failed, where ρλ differs over tenfold between directions, or where the tensors at 0 and 295 K lie very far apart. In PBEsol, VASP with BoltzTraP2 repeated 131 cells of up to 8 atoms within a median 2.5% for equal paths and 5% for equal times, though a tenth were over about 20% off, and the worst 73%. The finer settings moved the mean transverse magnetoresistance at 100 T nm by a median 0.3% of itself and up to 20%, where it's over 0.001%. HSE06's k-mesh is twice as coarse as the others', and neither it nor the phonons' meshes were tested.", "lab_check": "Our Hall coefficients missed their lab check, which was fixed beforehand for equal paths. In 15 nonmagnetic compounds at room temperature, two of them silicides and none an aluminide, the main method's differed from the measured ones by a median 59%, with one sign wrong, and 5 of 14 elements' signs were wrong too. For equal times the compounds' differed by 57%, with no sign wrong. With the phonons' own scattering they differed by 39%, with no sign wrong, in the 14 that gave a value. Most of the measurements are of films or were read off figures, and three doubtful ones were left out. Other studies of three of our worst misses, which we looked for only afterwards, differ from those used by up to tenfold and lie nearer to ours, so these figures may overstate our errors up to twofold.", "series": ["Crystals in Cmcm with 4 Al, 2 Ni and 2 X in the primitive cell: Hall coefficients"], "doubts": ["Some of these results are doubtful; see the notes after them."], "with_the_phonons'_scattering": {"method": "The linearised Boltzmann equation was solved at 295 K, at each functional's own 0 K lattice and without spin–orbit coupling, with harmonic phonons and their couplings from density-functional perturbation theory. It leaves out thermal expansion, anharmonicity, defects and all other scattering. The mean free path is ρλ over the resistivity, averaged over three axes.", "by_method": {"r²SCAN": {"Hall_coefficient_1e-10_m3_C": {"field along a": -0.103, "field along b": 2.39, "field along c": 2.33, "mean": 1.54}, "resistivity_uohm_cm": {"along a": 11.3, "along b": 21.0, "along c": 24.2, "mean": 16.9}, "mean_free_path_nm": 9.34, "Hall_mobility_cm2_V_s": 9.1, "cell_lengths_A": [3.992, 9.497, 6.656]}}, "the_resistivity's_lab_check": "This method missed its lab check. At room temperature the main method differed from the measured phonon-limited resistivities of 10 compounds by a factor of 1.6 on average (7 too low). Studies of one compound can differ by 70%. It differed from 16 less certain values, most of which include defects' resistance, by a factor of 1.9 on average (15 too low)."}, "Hall_coefficient_at_295_K_for_assumed_scattering_1e-10_m3_C": {"r²SCAN": {"equal_mean_free_paths": {"field along a": 1.35, "field along b": 3.93, "field along c": 1.52, "mean": 2.27}, "equal_relaxation_times": {"field along a": -0.098, "field along b": 1.77, "field along c": 2.46, "mean": 1.38}}, "PBEsol": {"equal_mean_free_paths": {"field along a": 1.46, "field along b": 3.79, "field along c": 1.64, "mean": 2.3}, "equal_relaxation_times": {"field along a": -0.285, "field along b": 1.33, "field along c": 2.68, "mean": 1.24}}, "LAK": {"equal_mean_free_paths": {"field along a": 1.3, "field along b": 3.97, "field along c": 1.41, "mean": 2.22}, "equal_relaxation_times": {"field along a": -0.04, "field along b": 2.0, "field along c": 2.35, "mean": 1.44}}, "HSE06": {"equal_mean_free_paths": {"field along a": 1.37, "field along b": 3.92, "field along c": 1.41, "mean": 2.23}, "equal_relaxation_times": {"field along a": -0.193, "field along b": 2.27, "field along c": 2.36, "mean": 1.48}}}, "its_mean_for_equal_paths": {"sign": "All 4 methods with a value have it positive, though they share that assumption.", "range_across_methods_1e-10_m3_C": 0.08, "as_percent_of_their_mean_size": 3.5}, "from_that_mean": {"r²SCAN": {"sign": "as of holes", "Hall_density_1e22_per_cm3": 2.75, "Hall_density_per_atom": 0.434, "Hall_mobility_for_each_nm_of_path_cm2_V_s": 1.43}, "PBEsol": {"sign": "as of holes", "Hall_density_1e22_per_cm3": 2.72, "Hall_density_per_atom": 0.429, "Hall_mobility_for_each_nm_of_path_cm2_V_s": 1.45}, "LAK": {"sign": "as of holes", "Hall_density_1e22_per_cm3": 2.81, "Hall_density_per_atom": 0.443, "Hall_mobility_for_each_nm_of_path_cm2_V_s": 1.4}, "HSE06": {"sign": "as of holes", "Hall_density_1e22_per_cm3": 2.79, "Hall_density_per_atom": 0.44, "Hall_mobility_for_each_nm_of_path_cm2_V_s": 1.41}}, "by_band_in_r²SCAN_for_equal_paths": {"about": "The bands near the Fermi level, upwards in energy, but for those with next to no part. Two that a screw axis sticks together on a face of the zone count as one.", "bands": [{"percent_of_the_conductivity": 21.5, "part_of_the_mean_Hall_coefficient_1e-10_m3_C": 1.48}, {"percent_of_the_conductivity": 78.5, "part_of_the_mean_Hall_coefficient_1e-10_m3_C": 0.791}]}, "magnetoresistance": {"about": "The rise of the resistivity in a field, in % and to no finer than 0.001, for equal paths. It depends only on the field times the path. A mean is over fields and currents along x, y and z. These values have no lab check.", "transverse_mean": {"r²SCAN": {"100 T nm": 0.75, "1000 T nm": 21.0}, "PBEsol": {"100 T nm": 0.76, "1000 T nm": 22.0}, "LAK": {"100 T nm": 0.74, "1000 T nm": 21.0}, "HSE06": {"100 T nm": 0.78, "1000 T nm": 21.0}}, "longitudinal_mean": {"r²SCAN": {"100 T nm": 0.38, "1000 T nm": 10.0}, "PBEsol": {"100 T nm": 0.37, "1000 T nm": 10.0}, "LAK": {"100 T nm": 0.38, "1000 T nm": 10.0}, "HSE06": {"100 T nm": 0.39, "1000 T nm": 10.0}}, "in_r²SCAN_at_100_T_nm": {"field along x": {"current along x": 0.18, "current along y": 0.53, "current along z": 1.0}, "field along y": {"current along x": 0.32, "current along y": 0.3, "current along z": 1.3}, "field along z": {"current along x": 0.46, "current along y": 0.94, "current along z": 0.63}}}, "Fermi_surface": {"r²SCAN": {"rho_lambda_1e-16_ohm_m2": {"along a": 11.7, "along b": 16.3, "along c": 24.2, "mean": 15.9}, "mean_speed_1e5_m_s": 5.38, "ballistic_conductance_1e15_S_m2": {"(001)": 0.349, "(100)": 0.553, "(010)": 0.415, "(110)": 0.559, "(101)": 0.506, "(011)": 0.406, "(111)": 0.521}}, "PBEsol": {"rho_lambda_1e-16_ohm_m2": {"along a": 11.7, "along b": 16.2, "along c": 24.2, "mean": 15.9}, "mean_speed_1e5_m_s": 4.91, "ballistic_conductance_1e15_S_m2": {"(001)": 0.351, "(100)": 0.553, "(010)": 0.418, "(110)": 0.558, "(101)": 0.508, "(011)": 0.406, "(111)": 0.522}}, "LAK": {"rho_lambda_1e-16_ohm_m2": {"along a": 11.7, "along b": 16.3, "along c": 24.1, "mean": 15.9}, "mean_speed_1e5_m_s": 5.57, "ballistic_conductance_1e15_S_m2": {"(001)": 0.35, "(100)": 0.552, "(010)": 0.415, "(110)": 0.559, "(101)": 0.505, "(011)": 0.407, "(111)": 0.521}}, "HSE06": {"rho_lambda_1e-16_ohm_m2": {"along a": 11.7, "along b": 16.3, "along c": 23.8, "mean": 15.9}, "mean_speed_1e5_m_s": 6.54, "ballistic_conductance_1e15_S_m2": {"(001)": 0.356, "(100)": 0.55, "(010)": 0.415, "(110)": 0.558, "(101)": 0.504, "(011)": 0.411, "(111)": 0.521}}}, "at_0_K": {"Hall_coefficient_1e-10_m3_C": {"r²SCAN": {"equal_mean_free_paths": {"field along a": 1.41, "field along b": 3.89, "field along c": 1.42, "mean": 2.24}, "equal_relaxation_times": {"field along a": -0.111, "field along b": 1.81, "field along c": 2.45, "mean": 1.38}}}, "largest_change_of_a_component_with_finer_meshes_and_sheets_in_r²SCAN": {"equal_mean_free_paths": {"1e-10_m3_C": 0.006, "percent_of_the_largest_component": 0.2}, "equal_relaxation_times": {"1e-10_m3_C": 0.005, "percent_of_the_largest_component": 0.2}}}, "copper_calculated_likewise": {"Hall_coefficient_at_295_K_1e-10_m3_C": {"with_the_phonons'_scattering": {"r²SCAN": -0.399, "PBEsol": -0.389, "RPBE": -0.477}, "equal_mean_free_paths": {"r²SCAN": -0.357, "PBEsol": -0.358, "LAK": -0.35, "HSE06": -0.375}, "equal_relaxation_times": {"r²SCAN": -0.452, "PBEsol": -0.453, "LAK": -0.444, "HSE06": -0.472}}, "transverse_magnetoresistance_at_100_T_nm_percent": {"r²SCAN": 0.027, "PBEsol": 0.027, "LAK": 0.027, "HSE06": 0.028}}, "structure_in_r²SCAN": {"conventional_cell": {"lengths_A": [3.9922, 9.4967, 6.6563], "angles_deg": [90.0, 90.0, 90.0]}, "primitive_vectors_A": [[1.9961, -4.7483, 0.0], [1.9961, 4.7483, 0.0], [0.0, 0.0, 6.6563]], "fractional_sites": [["Sc", 0.5662, 0.4338, 0.25], ["Sc", 0.4338, 0.5662, 0.75], ["Al", 0.8519, 0.1481, 0.4487], ["Al", 0.1481, 0.8519, 0.5513], ["Al", 0.1481, 0.8519, 0.9487], ["Al", 0.8519, 0.1481, 0.0513], ["Ni", 0.2898, 0.7102, 0.25], ["Ni", 0.7102, 0.2898, 0.75]]}, "notes_on_the_results": {"doubts": ["In HSE06 the program warned of a possible lower state, with a gap or unpaired spins, though true metals can get that warning too. None was searched for.", "For a field along at least one axis, the Hall coefficient's sign depends on the scattering.", "In r²SCAN its ρλ differs 2.1-fold between directions, so a polycrystal's Hall coefficient can lie far from this mean."]}, "run_times": ["r²SCAN relaxation of the crystal, with a search for lower electronic states, in our DFT code (8 atoms): 267 s on 32 vCPUs (Intel Xeon).", "r²SCAN Fermi sheets at 295 K, with their orbits in a magnetic field, in our DFT code (8 atoms): 117 s on 16 vCPUs (AMD EPYC).", "r²SCAN Fermi sheets at 0 K, with their orbits in a magnetic field, in our DFT code, 2 runs (8 atoms): 42 to 137 s each on 16 vCPUs (AMD EPYC 9755, Intel Xeon).", "PBEsol Fermi sheets at 295 K, with their orbits in a magnetic field, in our DFT code (8 atoms): 105 s on 16 vCPUs (AMD EPYC).", "LAK Fermi sheets at 295 K, with their orbits in a magnetic field, in our DFT code (8 atoms): 106 s on 16 vCPUs (AMD EPYC).", "HSE06 Fermi sheets at 295 K, with their orbits in a magnetic field, in our DFT code (8 atoms): 185 s on 16 vCPUs (Intel Xeon).", "r²SCAN phonons and their Hall coefficient, in our DFT code (8 atoms): 1,713 s on 32 vCPUs (AMD EPYC)."]}